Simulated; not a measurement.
{"formula": "C8H12FeN2O4S", "space_group": "Pmc2_1", "property": "Bader charges", "method": {"name": "r²SCAN+rVV10, with Bader's analysis of the density", "program": "our DFT code", "known_error": "In our tests on over 100 crystals, our DFT code's and VASP's mean charges of an element differed by 0.01 e in the median, and by about 0.3 e at most, in perchlorates, where our DFT code's match a calculation with all the electrons."}, "notes": ["Sites are numbered by element in the order of the structure's list, and are given only where an element's atoms differ by 0.05 e or more.", "A Bader charge is not an oxidation state: in a salt it's usually smaller, and in an alloy it also counts how the atoms share the space.", "Our own script averages the atoms' charges, and gives any maximum of the density on a bond between two like atoms of a non-metal or metalloid to those atoms.", "The remaining notes are on the crystal's structure and ground state.", "Without a U, the gap in r²SCAN+rVV10 of a compound with moments on an open d shell can be several times too narrow.", "r²SCAN+rVV10 can choose the wrong magnetic order, or give one to a crystal that really has none."], "values": {"mean_charges_e": {"N": -1.15, "H": 0.17, "Fe": 1.46, "C": 0.05, "O": -1.42, "S": 4.05}, "charges_of_unlike_sites_e": {"H1": 0.05, "H2": 0.05, "H3": 0.06, "H4": 0.05, "H5": 0.04, "H6": 0.4, "H7": 0.43, "C1": -0.05, "C2": -0.04, "C3": -0.04, "C4": -0.06, "C5": 0.36}, "mean_basin_volumes_Å3": {"N": 12.1, "H": 5.8, "Fe": 10.0, "C": 10.4, "O": 15.0, "S": 3.5}}, "structure": {"cell": {"a": 10.848, "b": 4.837, "c": 9.603}, "sites": [["N", "4c", 0.3438, 0.0664, 0], ["H", "2a", 0, 0.1346, 0.3644], ["H", "2a", 0, 0.6078, 0.2161], ["H", "4c", 0.1977, 0.4216, 0.1311], ["H", "4c", 0.2158, 0.2166, 0.422], ["H", "4c", 0.2382, 0.0793, 0.8206], ["H", "4c", 0.3376, -0.025, 0.6037], ["H", "4c", 0.364, 0.2717, -0.0058], ["Fe", "2b", 0.5, 0.1516, 0.4154], ["C", "2a", 0, 0.0313, 0.9408], ["C", "2a", 0, 0.4457, 0.1379], ["C", "4c", 0.1122, 0.1329, 0.989], ["C", "4c", 0.1118, 0.3421, 0.089], ["C", "4c", 0.2276, 0.0076, 0.9281], ["O", "2b", 0.5, 0.1064, 0.7474], ["O", "2b", 0.5, 0.4506, 0.5696], ["O", "4c", 0.3897, 0.4596, 0.286], ["S", "2b", 0.5, 0.4102, 0.7236]], "relaxed_in": "r²SCAN+rVV10", "starting_structure": "a measured one from the Crystallography Open Database"}, "ground_state": {"method": "r²SCAN+rVV10", "program": "our DFT code", "energy_above_hull_meV_per_atom": 163, "magnetic_order": "antiferromagnetic"}, "run_times": {"this_property": ["Our DFT code, r²SCAN+rVV10 single point with Bader charges (112 atoms, 36 k-points, spin-polarised): 3.3 min on 16 vCPUs (AMD EPYC)."]}}